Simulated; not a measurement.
{"formula": "Ca5Sb3", "space_group": "P6_3/mcm", "property": "magnetic moments under pressure", "method": {"name": "r²SCAN+rVV10, from cells of slightly less and more volume with the shape and atoms relaxed, at 0 K", "program": "dft", "known_error": "In our tests of r²SCAN on three strongly magnetic metals, the net moment's fall with pressure was within 12% of the measured one in two of them, but three times too small in YFe₂, and in 29 crystals whose d ln m/d ln V was 1 or more, another meta-GGA found no magnetic order in half, and typically differed by a factor of two in the rest."}, "notes": ["The values leave out spin–orbit coupling.", "The remaining notes are on the crystal's structure and ground state.", "A real form can lie above another if it is made at high pressure or temperature. DFT can also misrank two forms, as r²SCAN puts rutile above anatase, and hcp Co above bcc.", "r²SCAN+rVV10 can give a metal moments that are too large, or that the real one lacks, and can choose the wrong order."], "caution": "The crystal's structure or ground state is in some doubt; see the notes after the results.", "values": {"log_moment_slope_with_log_volume": -0.19, "hydrostatic_bulk_modulus_GPa": 38.5}, "structure": {"cell": {"a": 9.012, "c": 6.939}, "sites": [["Ca", "4d", "1/3", "2/3", 0], ["Ca", "6g", 0.2519, 0, 0.25], ["Sb", "6g", 0.6114, 0, 0.25]], "relaxed_in": "r²SCAN+rVV10", "starting_structure": "a measured one from the Crystallography Open Database"}, "ground_state": {"method": "r²SCAN+rVV10", "program": "dft", "energy_above_hull_meV_per_atom": 9, "magnetic_order": "ferromagnetic", "kind_of_order_is_decided_in_this_method": false}, "notes_on_the_results": {"notes": ["With 2% less and more volume (steps of 0.02 in ln V), and the shape and atoms relaxed, in the same magnetic order, the pressure changes by +0.80 and −0.74 GPa, which is a bulk modulus of 38.5 GPa. Each 1% of volume changes a by 0.22% and c by 0.55%.", "The integral of the spin density's size, which is 0.12 μB per atom, changes by +0.40% when squeezed and by −0.35% when stretched, so d ln m/d ln V is −0.19. The net moment changes by +0.005 and −0.005 μB per formula unit.", "The remaining notes are on the crystal's structure and ground state.", "The crystal lies 9 meV per atom above another structure of this formula, one from the Materials Project in space group Pnma.", "The magnetic order is undecided, since a rougher run with opposed spins, which are slight within the atomic spheres, ended near or below parallel spins and wasn't followed up.", "The ground state's bands, in r²SCAN+rVV10, touch or overlap only slightly, and that functional can close a real gap."]}, "run_times": {"this_property": ["r²SCAN+rVV10 relaxation in a fixed cell, 5 runs (16 atoms, 252 k-points, spin-polarised): from 23 s (2 steps) to 51 s (3 steps) on 16 vCPUs (AMD EPYC), summing to 2.7 min."]}}